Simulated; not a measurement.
{"material": "amorphous Si₆₇B₂₆Al₇ oxide", "family": "silicate glasses and oxynitrides", "design": {"base": "Si", "second": "B", "second_percent": 26, "third": "Al", "third_percent": 7, "fourth": null, "fourth_percent": 0, "nitrogen": 0}, "nominal_atomic_percent": {"Al": 2.47, "B": 9.17, "O": 64.73, "Si": 23.63}, "method": "One cell of this glass, which learned potentials quenched from the melt and DFT then relaxed. One cell's values scatter about the glass's. Springs kept the hot anions from pairing. So fast a quench leaves more disorder than a real glass has, and the composition may really crystallise or unmix. VASP then calculated the cells in r²SCAN+rVV10 at one k-point, without spin. A cell counts as relaxed if no force is over 0.15 eV/Å. A learned potential proposes how the ions follow a strain or a field, and directions in which it slides are pinned. That can leave one cell's modulus a fifth too high. The moduli are Voigt's averages, an upper bound. Neighbours are counted within 1.32 times the cation's usual distance to its three nearest anions, and their means are over the cations. The mean bond length averages each kind of bond's median. The formation energy is from the elements' crystals and molecules, whose runs had their own cutoff and k-meshes, with no correction. The electrons' responses are plain r²SCAN's. The spectrum is of independent electrons on a finer mesh, with the empty bands raised by HSE06's shift. Tauc's line is fitted where α is 30,000 to 200,000 per cm, and no gap is given where it ends well below the cells' lowest transitions. The index is at 633 nm, from ε∞ in a finite field, with that spectrum's dispersion.", "check_against_measurements": {"summary": "Against measurements on dense films and bulk glasses of oxides and oxynitrides, this method's mean error, and its root-mean-square error in a change, were: density 1% low and 5% (45 cases); Young's modulus 18% low and 21% (29 cases); index 1% high and 3% (34 cases); dielectric constant κ 3% low and 37% (76 cases); Tauc gap 13% low and 23% (31 cases, and 1 with no value). Over amorphous materials of all sorts, they were 1% high and 2% for 50 bond lengths, and 1% high and 13% for 53 coordination numbers. No formation energy or thermal conductivity was compared.", "properties": {"density": {"bar": "met", "least_change_taken_as_resolved": "12%"}, "Young's modulus": {"bar": "missed, with an error in a change of 21% (23% among films), against a bar of 11% and 64% for predicting no change", "least_change_taken_as_resolved": "26%"}, "refractive index": {"bar": "missed, with an error in a change of 4.1% among films, against a bar of 3.5% and 19% for predicting no change", "least_change_taken_as_resolved": "7%"}, "dielectric constant κ": {"bar": "missed, with an error in a change of 37% (45% among films), against a bar of 15% and 90% for predicting no change", "least_change_taken_as_resolved": "57%"}, "Tauc gap": {"bar": "missed, with an error in a change of 23%, against a bar of 9% and 39% for predicting no change", "least_change_taken_as_resolved": "26%"}, "mean bond length": {"bar": "missed, with an error in a change of 2.7% among films, against a bar of 2% and 22% for predicting no change", "least_change_taken_as_resolved": "4%"}, "mean coordination number": {"bar": "missed, with an error in a change of 13% (15% among films), against a bar of 10% and 69% for predicting no change", "least_change_taken_as_resolved": "17%"}}}, "atoms_in_the_cell": {"Al": 2, "B": 10, "O": 66, "Si": 24}, "density_g_per_cm3": 2.141, "youngs_modulus_gpa": 51.029, "mean_coordination": 3.722, "mean_bond_length_angstrom": 1.569, "formation_energy_ev_per_atom": -2.869, "static_dielectric_constant": 3.835, "refractive_index": 1.469, "tauc_gap_ev": 7.764, "bulk_modulus_gpa": 33.928, "shear_modulus_gpa": 20.423, "electronic_dielectric_constant": 2.136, "hse06_gap_between_levels_at_gamma_ev": 6.283, "failures": [], "structure_from_the_learned_potential": {"cubic_cell_side_angstrom": 11.343, "positions_angstrom": {"Al": [[2.899, 4.029, 5.861], [3.256, 2.877, 11.297]], "B": [[9.212, 2.421, 6.644], [1.377, 5.313, 8.028], [10.769, 0.147, 9.957], [1.286, 3.855, 3.777], [6.576, 7.34, 7.224], [1.48, 7.768, 0.234], [6.988, 3.836, 10.865], [7.54, 1.083, 3.104], [11.281, 0.271, 0.984], [5.659, 10.424, 0.076]], "O": [[4.251, 1.982, 3.798], [1.173, 3.687, 2.451], [8.521, 4.357, 2.775], [7.892, 2.527, 6.845], [8.072, 4.344, 0.177], [10.77, 5.637, 5.387], [8.131, 9.63, 5.133], [6.884, 8.694, 7.228], [0.236, 0.413, 10.975], [5.435, 1.853, 6.062], [0.518, 6.362, 8.131], [1.268, 4.462, 6.875], [5.939, 0.113, 10.611], [10.511, 10.58, 1.404], [10.857, 10.51, 4.01], [0.122, 7.791, 0.389], [2.178, 8.762, 0.854], [6.261, 1.652, 8.599], [0.373, 1.221, 1.836], [5.994, 3.519, 2.522], [6.208, 6.783, 6.06], [9.966, 6.348, 9.981], [10.556, 8.612, 8.97], [6.669, 8.148, 3.399], [6.779, 4.528, 4.826], [4.407, 4.813, 6.141], [4.133, 2.091, 1.246], [8.708, 7.111, 4.749], [8.565, 0.192, 2.941], [4.404, 8.008, 2.063], [2.047, 6.819, 10.791], [6.656, 6.63, 8.363], [7.766, 2.176, 3.921], [1.853, 9.433, 4.814], [2.272, 4.562, 4.338], [0.302, 3.298, 4.632], [10.043, 3.509, 6.744], [0.211, 10.533, 6.496], [4.391, 6.511, 9.624], [6.956, 11.323, 6.745], [9.111, 8.964, 2.89], [10.318, 3.216, 1.036], [9.595, 10.794, 10.141], [2.888, 2.312, 6.021], [2.381, 5.068, 8.854], [11.051, 0.521, 8.66], [6.325, 0.93, 2.478], [9.508, 6.954, 7.284], [4.954, 6.22, 3.933], [8.889, 8.019, 0.405], [10.963, 8.242, 5.443], [4.37, 10.13, 0.406], [4.1, 2.08, 9.982], [3.525, 4.607, 11.217], [9.114, 10.238, 7.597], [6.558, 7.096, 10.956], [9.779, 1.178, 6.395], [4.389, 8.762, 4.584], [3.743, 11.225, 5.266], [6.634, 2.537, 10.995], [6.281, 4.642, 10.012], [1.503, 2.818, 0.032], [6.687, 9.584, 0.491], [7.892, 8.91, 9.585], [3.246, 10.266, 2.767], [10.009, 5.781, 1.224]], "Si": [[0.31, 9.665, 5.123], [3.56, 9.281, 1.504], [10.099, 6.972, 0.169], [7.25, 3.687, 3.527], [6.613, 1.532, 7.07], [7.656, 9.931, 6.62], [3.095, 5.728, 10.209], [10.467, 7.014, 8.604], [9.748, 10.452, 2.821], [7.469, 8.401, 11.097], [9.99, 6.988, 5.711], [11.226, 4.191, 5.889], [5.612, 1.621, 10.079], [5.132, 2.121, 2.451], [10.456, 0.031, 7.25], [0.538, 2.771, 1.287], [5.552, 5.508, 5.273], [9.22, 4.368, 1.308], [5.964, 6.193, 9.75], [5.095, 7.759, 3.505], [8.106, 8.421, 4.015], [9.269, 9.565, 9.181], [3.317, 9.963, 4.363], [4.048, 1.482, 5.308]]}}, "structure_relaxed_by_dft": {"cubic_cell_side_angstrom": 11.363, "positions_angstrom": {"Al": [[2.921, 4.037, 5.908], [3.255, 2.886, 11.31]], "B": [[9.235, 2.431, 6.668], [1.384, 5.319, 8.05], [10.793, 0.141, 9.98], [1.308, 3.851, 3.804], [6.603, 7.359, 7.242], [1.493, 7.766, 0.227], [7.006, 3.838, 10.878], [7.522, 1.066, 3.106], [11.291, 0.285, 0.996], [5.664, 10.452, 0.051]], "O": [[4.221, 1.999, 3.795], [1.197, 3.685, 2.475], [8.52, 4.358, 2.779], [7.909, 2.532, 6.847], [8.096, 4.316, 0.183], [10.811, 5.651, 5.412], [8.172, 9.636, 5.155], [6.901, 8.718, 7.235], [0.226, 0.434, 11.006], [5.47, 1.837, 6.022], [0.492, 6.333, 8.178], [1.28, 4.468, 6.897], [5.924, 0.121, 10.594], [10.512, 10.617, 1.414], [10.837, 10.526, 4.022], [0.131, 7.783, 0.373], [2.197, 8.756, 0.849], [6.238, 1.678, 8.583], [0.373, 1.234, 1.853], [5.994, 3.508, 2.528], [6.244, 6.784, 6.082], [9.947, 6.368, 10.003], [10.58, 8.617, 8.977], [6.673, 8.177, 3.434], [6.783, 4.528, 4.83], [4.424, 4.835, 6.174], [4.129, 2.092, 1.234], [8.728, 7.111, 4.752], [8.535, 0.164, 2.938], [4.425, 8.032, 2.071], [2.061, 6.817, 10.802], [6.689, 6.661, 8.39], [7.76, 2.166, 3.918], [1.838, 9.465, 4.789], [2.297, 4.55, 4.378], [0.306, 3.304, 4.655], [10.065, 3.524, 6.765], [0.212, 10.55, 6.494], [4.416, 6.519, 9.643], [6.998, 11.349, 6.774], [9.115, 8.967, 2.889], [10.355, 3.246, 1.058], [9.62, 10.799, 10.157], [2.924, 2.321, 6.06], [2.41, 5.086, 8.857], [11.084, 0.497, 8.678], [6.294, 0.922, 2.492], [9.52, 6.964, 7.291], [4.963, 6.24, 3.958], [8.913, 8.06, 0.398], [10.98, 8.256, 5.457], [4.383, 10.146, 0.405], [4.087, 2.098, 9.985], [3.538, 4.61, 11.229], [9.144, 10.247, 7.606], [6.582, 7.121, 10.977], [9.808, 1.19, 6.436], [4.378, 8.781, 4.592], [3.744, 11.251, 5.255], [6.62, 2.543, 10.995], [6.322, 4.666, 10.024], [1.507, 2.834, 0.044], [6.71, 9.627, 0.465], [7.911, 8.925, 9.588], [3.258, 10.285, 2.76], [9.995, 5.805, 1.23]], "Si": [[0.294, 9.683, 5.12], [3.57, 9.295, 1.5], [10.109, 6.994, 0.172], [7.253, 3.683, 3.532], [6.627, 1.54, 7.065], [7.685, 9.951, 6.635], [3.115, 5.737, 10.221], [10.469, 7.016, 8.621], [9.737, 10.464, 2.823], [7.492, 8.433, 11.109], [10.01, 6.998, 5.718], [11.257, 4.2, 5.914], [5.601, 1.63, 10.07], [5.114, 2.121, 2.452], [10.488, 0.027, 7.263], [0.548, 2.782, 1.307], [5.57, 5.522, 5.293], [9.233, 4.377, 1.319], [5.994, 6.215, 9.769], [5.1, 7.78, 3.522], [8.124, 8.431, 4.03], [9.294, 9.574, 9.191], [3.31, 9.985, 4.359], [4.056, 1.485, 5.307]]}}, "run_times": ["melt and quench on the learned potential PET-MAD-S 1.6 (with VASP's single points, to correct its pressure), 6 runs (102 atoms): 5,952 to 9,011 s each on 4 vCPUs (AMD EPYC).", "r²SCAN+rVV10 relaxation in VASP, 6 runs (102 atoms): 217 to 801 s each on 16 vCPUs (AMD EPYC, Intel Xeon).", "r²SCAN response to a field in VASP, 4 runs (102 atoms): 615 to 1,284 s each on 16 vCPUs (AMD EPYC, Intel Xeon).", "r²SCAN response to a field in VASP (again, by damped steps, as the Born charges had missed their sum rule), 4 runs (102 atoms): 916 to 2,418 s each on 16 vCPUs (AMD EPYC, Intel Xeon).", "r²SCAN+rVV10 force constants in VASP, 4 runs (102 atoms): 387 to 730 s each on 16 vCPUs (AMD EPYC, Intel Xeon).", "r²SCAN+rVV10 elastic constants in VASP, 6 runs (102 atoms): 572 to 1,639 s each on 16 vCPUs (AMD EPYC, Intel Xeon).", "HSE06 levels in VASP, 4 runs (102 atoms): 116 to 135 s each on 16 vCPUs (Intel Xeon).", "r²SCAN optical spectrum in VASP, 4 runs (102 atoms): 394 to 820 s each on 16 vCPUs (AMD EPYC, Intel Xeon)."]}